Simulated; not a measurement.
{"material": "amorphous Si₃N₄ on monolayer WS₂", "family": "amorphous insulators on monolayer channels", "design": {"channel": "WS2", "host": "Si", "guest": "Si", "share": 0.3, "nitrogen": 1}, "what": "one periodic stack of amorphous Si₃N₄ and monolayer WS₂, with two interfaces", "formula": "W12H8N88S24Si64", "method": "A stack is periodic, with one perfect trigonal prismatic sheet of 12 formula units between the two faces of a film of the insulator. The film was melted and quenched alone by the learned potential PET-MAD, with every mass set to 25 u, and four hydrogens on each face, which extra anions balance (two H₂O in an oxide). Restraints kept it within 21 Å, the anions apart, and each hydrogen on an anion near its face. That potential, with D3's dispersion, laid the sheet on the film and set the stack's height. Then r²SCAN+rVV10 relaxed its atoms for up to about eight steps at Γ, and r²SCAN at one other k-point lined up the sheet and the film's middle by the potentials at their atoms. The insulator's edges are medians over 4 cells of the glass alone, which PET-MAD quenched and r²SCAN relaxed. They are from PBE0 with 1/ε∞ of exact exchange, in one snapshot of PET-MAD's zero-point and 300 K vibrations. The sheet is cut from the 2H crystal, as r²SCAN+rVV10 relaxes that. Its edges are the free sheet's in HSE06, each moved as spin–orbit coupling moves r²SCAN's. The code is our DFT code, but for the crystal, the spin–orbit shifts and the glass's ε∞, which are VASP's.", "check_against_measurements": {"summary": "This method failed its check, against 20 barriers for holes by photoemission on MoS₂ and WS₂ of one or more layers. A change of insulator was 1.31 eV off (root mean square), where 0.5 was allowed and predicting no change gives 1.28. The values were 1.0 eV off, and the worst, one each of TiO₂ and ZnO, 2.5 eV. Three changes of channel on silica were 0.95 eV off, against 0.57. Six conduction edges by internal photoemission were from 0.4 eV too low to 1.4 eV too high. These figures are from before hydrogen was tethered to the anions in the melt. The channel's gap, which the barrier for electrons subtracts, is unchecked, as are the density, the permittivity and the bonds.", "properties": {}}, "caveats": ["The barriers rest on the dipoles of the film's faces, which the potential and the assumed amount of hydrogen set, and the standard errors leave that out. The potential feels no long-range field, and nothing keeps a film unpolarised. So a stack's barriers are for the film's middle, between faces whose own can differ by 2 eV. An insulator that is grown on a sheet may meet it quite differently, and its screening of the sheet's gap isn't included.", "A stack has a gap if r²SCAN gives it over 0.3 eV at its one k-point. The others are averaged in, and the mean is unsound if they are the majority.", "By our own rule, a cell is partly crystallised if its cations' strongest Bragg peak is over half a perfect crystal's. Glassy ones have 0.15 to 0.4 of it, and some lie between.", "The hybrid's gaps of these glasses can miss those of real films by about 2 eV either way. Silica's is 9.9 eV against a measured 8.9 (Afanas'ev and Stesmans, 2000).", "The quick quench leaves defects in some films, such as molecules of water, or silicon with under four anions."], "this_stack": {"electron_barrier_ev": 1.758, "hole_barrier_ev": 0.807, "r2scan_gap_at_one_k_point_ev": 0.049}, "mean_of_all_stacks": {"electron_barrier_ev": 1.307, "hole_barrier_ev": 1.258, "percent_with_a_gap": 62.5}, "partly_crystallised": false, "strongest_bragg_peak_of_the_cations": 0.168, "closest_pair_across_without_hydrogen": {"atoms": "S–Si", "angstrom": 2.61}, "hydrogens_on_no_anion": 0, "oxygens_with_two_or_more_hydrogens": 0, "silicons_with_under_four_anions": 8, "quench_ps": 14.1, "structure_from_learned_potential": {"lattice_angstrom": [[10.97, 0.0, 0.0], [-5.485, 9.5, 0.0], [0.0, 0.0, 26.599]], "sites_fractional": [["W", 0.1839, 0.6799, 0.0587], ["S", 0.851, 0.3456, 1.0], ["S", 0.8492, 0.3458, 0.1179], ["W", 0.3504, 0.0131, 0.0576], ["S", 0.017, 0.6795, 0.9999], ["S", 0.017, 0.6798, 0.1173], ["W", 0.1844, 0.1796, 0.0592], ["S", 0.85, 0.8471, 0.0001], ["S", 0.8503, 0.8462, 0.1173], ["W", 0.3503, 0.5134, 0.0587], ["S", 0.0172, 0.1781, 0.0019], ["S", 0.0182, 0.1806, 0.1183], ["W", 0.5171, 0.8463, 0.0591], ["S", 0.1829, 0.5121, 0.0001], ["S", 0.1843, 0.5141, 0.1179], ["W", 0.517, 0.3469, 0.0574], ["S", 0.1825, 0.013, 0.9993], ["S", 0.1853, 0.0131, 0.117], ["W", 0.6831, 0.6797, 0.0588], ["S", 0.3489, 0.3463, 0.9995], ["S", 0.3517, 0.3472, 0.1172], ["W", 0.8501, 0.013, 0.0598], ["S", 0.5171, 0.6801, 1.0], ["S", 0.5166, 0.6796, 0.1177], ["W", 0.6836, 0.1792, 0.0584], ["S", 0.351, 0.8457, 0.9994], ["S", 0.3503, 0.8481, 0.1172], ["W", 0.8503, 0.5127, 0.0587], ["S", 0.5177, 0.1798, 0.9987], ["S", 0.5161, 0.1813, 0.1153], ["W", 0.0171, 0.8465, 0.0586], ["S", 0.6851, 0.5144, 0.9994], ["S", 0.6829, 0.5124, 0.1171], ["W", 0.0171, 0.3463, 0.0596], ["S", 0.6851, 0.0121, 0.0007], ["S", 0.6827, 0.0136, 0.1183], ["N", 0.8646, 0.1144, 0.8146], ["Si", 0.9815, 0.9348, 0.4646], ["Si", 0.6667, 0.2589, 0.4152], ["Si", 0.5907, 0.1835, 0.7482], ["Si", 0.6781, 0.6631, 0.3419], ["Si", 0.8742, 0.963, 0.7907], ["N", 0.9673, 0.2287, 0.8965], ["Si", 0.3017, 0.7892, 0.2733], ["N", 0.051, 0.636, 0.6539], ["N", 0.0018, 0.0824, 0.633], ["Si", 0.3666, 0.5553, 0.6771], ["Si", 0.4335, 0.7123, 0.3648], ["N", 0.0798, 0.0764, 0.5069], ["Si", 0.2009, 0.5173, 0.5207], ["N", 0.4286, 0.3632, 0.7797], ["Si", 0.9507, 0.3799, 0.5369], ["Si", 0.0967, 0.9273, 0.7386], ["N", 0.8183, 0.0876, 0.3241], ["N", 0.9878, 0.0071, 0.74], ["N", 0.2247, 0.2109, 0.7063], ["N", 0.7656, 0.9589, 0.4039], ["N", 0.841, 0.2727, 0.4144], ["N", 0.2532, 0.3903, 0.5254], ["Si", 0.191, 0.0177, 0.8443], ["Si", 0.2135, 0.2163, 0.3109], ["Si", 0.7304, 0.3625, 0.611], ["Si", 0.8887, 0.0933, 0.5873], ["N", 0.6785, 0.6718, 0.4076], ["N", 0.0958, 0.4891, 0.5734], ["N", 0.8932, 0.8666, 0.8379], ["N", 0.0489, 0.4598, 0.4827], ["Si", 0.912, 0.73, 0.8147], ["N", 0.2259, 0.0418, 0.782], ["N", 0.4695, 0.8204, 0.4154], ["N", 0.6304, 0.8141, 0.4929], ["N", 0.8037, 0.3864, 0.5514], ["N", 0.1464, 0.1407, 0.8661], ["N", 0.6729, 0.3547, 0.7641], ["N", 0.7107, 0.1409, 0.7251], ["N", 0.4267, 0.7806, 0.2409], ["N", 0.2842, 0.1709, 0.2477], ["Si", 0.1555, 0.987, 0.2544], ["Si", 0.1435, 0.674, 0.35], ["Si", 0.0241, 0.3894, 0.4223], ["N", 0.5547, 0.0557, 0.7963], ["N", 0.1885, 0.9198, 0.6862], ["N", 0.9927, 0.2554, 0.7051], ["Si", 0.086, 0.3942, 0.7476], ["Si", 0.5891, 0.715, 0.7505], ["Si", 0.9327, 0.9044, 0.615], ["Si", 0.8343, 0.2197, 0.6793], ["N", 0.5472, 0.6059, 0.5599], ["Si", 0.7414, 0.8258, 0.4446], ["N", 0.113, 0.0296, 0.311], ["Si", 0.4766, 0.8056, 0.4765], ["Si", 0.6372, 0.7891, 0.5559], ["N", 0.5164, 0.7199, 0.6923], ["Si", 0.8408, 0.6694, 0.7075], ["N", 0.9512, 0.2162, 0.5374], ["N", 0.034, 0.8593, 0.8545], ["Si", 0.0439, 0.1347, 0.6947], ["Si", 0.7702, 0.9213, 0.3412], ["N", 0.4629, 0.9387, 0.5067], ["N", 0.5007, 0.2083, 0.3108], ["N", 0.0032, 0.8834, 0.2217], ["N", 0.7892, 0.557, 0.8189], ["N", 0.2331, 0.7941, 0.59], ["Si", 0.5686, 0.7823, 0.2579], ["N", 0.3096, 0.6382, 0.6388], ["Si", 0.1621, 0.624, 0.6133], ["N", 0.4432, 0.4394, 0.452], ["Si", 0.4355, 0.0648, 0.4814], ["Si", 0.1041, 0.2422, 0.4979], ["N", 0.3331, 0.0766, 0.5283], ["N", 0.9349, 0.092, 0.2318], ["N", 0.1536, 0.3567, 0.8032], ["N", 0.9135, 0.7869, 0.6593], ["Si", 0.0727, 0.4452, 0.3045], ["N", 0.7029, 0.8883, 0.7691], ["N", 0.2801, 0.9342, 0.2582], ["N", 0.6456, 0.0918, 0.8938], ["N", 0.3464, 0.5476, 0.3762], ["Si", 0.3075, 0.3965, 0.4037], ["N", 0.1483, 0.6317, 0.2878], ["N", 0.0905, 0.7882, 0.371], ["N", 0.9767, 0.7605, 0.7554], ["N", 0.2594, 0.4824, 0.7267], ["N", 0.5841, 0.1843, 0.5948], ["Si", 0.3598, 0.0337, 0.6726], ["Si", 0.4541, 0.7982, 0.6517], ["N", 0.3408, 0.9911, 0.4254], ["Si", 0.6224, 0.4798, 0.7777], ["N", 0.3402, 0.6811, 0.5145], ["N", 0.3429, 0.1487, 0.6269], ["Si", 0.441, 0.9469, 0.3875], ["Si", 0.8343, 0.4331, 0.7956], ["N", 0.0718, 0.5031, 0.3704], ["Si", 0.5181, 0.3504, 0.3392], ["N", 0.8327, 0.3436, 0.8476], ["Si", 0.3236, 0.271, 0.6554], ["Si", 0.8095, 0.1852, 0.8692], ["N", 0.5399, 0.1206, 0.2189], ["N", 0.5938, 0.7757, 0.3249], ["N", 0.5963, 0.5133, 0.3133], ["Si", 0.9387, 0.1989, 0.2774], ["N", 0.922, 0.3442, 0.2739], ["N", 0.3452, 0.81, 0.3411], ["Si", 0.9209, 0.5187, 0.6941], ["N", 0.3373, 0.2978, 0.3577], ["Si", 0.8701, 0.9247, 0.2258], ["N", 0.499, 0.3578, 0.5519], ["Si", 0.1597, 0.9005, 0.4238], ["Si", 0.5977, 0.0431, 0.6135], ["N", 0.8053, 0.9048, 0.5771], ["N", 0.0866, 0.8555, 0.4828], ["Si", 0.058, 0.2248, 0.8447], ["Si", 0.1513, 0.9749, 0.5312], ["N", 0.5916, 0.2237, 0.4763], ["N", 0.0615, 0.9813, 0.4074], ["N", 0.8359, 0.3655, 0.659], ["N", 0.602, 0.0951, 0.3864], ["N", 0.4791, 0.6182, 0.7962], ["Si", 0.4232, 0.1153, 0.2617], ["Si", 0.0869, 0.8051, 0.636], ["N", 0.7726, 0.1106, 0.627], ["Si", 0.4316, 0.4522, 0.5154], ["N", 0.068, 0.8977, 0.586], ["Si", 0.6754, 0.38, 0.5112], ["Si", 0.4375, 0.188, 0.5734], ["Si", 0.0173, 0.8963, 0.3516], ["Si", 0.3395, 0.4644, 0.7821], ["N", 0.3494, 0.0345, 0.873], ["Si", 0.3337, 0.1995, 0.7525], ["N", 0.9715, 0.465, 0.7522], ["Si", 0.5134, 0.0594, 0.8573], ["N", 0.8456, 0.8187, 0.3301], ["N", 0.6238, 0.3795, 0.3931], ["N", 0.6808, 0.6239, 0.7366], ["N", 0.6837, 0.4791, 0.6291], ["N", 0.5344, 0.8623, 0.5897], ["Si", 0.768, 0.1122, 0.3842], ["Si", 0.6998, 0.0406, 0.7757], ["Si", 0.6229, 0.5056, 0.4337], ["N", 0.1158, 0.299, 0.3029], ["N", 0.4657, 0.9617, 0.6599], ["N", 0.4107, 0.4413, 0.6443], ["N", 0.1294, 0.3072, 0.4324], ["Si", 0.3656, 0.8209, 0.5527], ["N", 0.4429, 0.1572, 0.7187], ["N", 0.7232, 0.5276, 0.4831], ["N", 0.7039, 0.8021, 0.2264], ["Si", 0.5584, 0.4916, 0.6012], ["H", 0.6431, 0.1905, 0.2247], ["H", 0.5234, 0.0312, 0.202], ["H", 0.2971, 0.2299, 0.2166], ["H", 0.9863, 0.7933, 0.2051], ["H", 0.1079, 0.1118, 0.9017], ["H", 0.3483, 0.0447, 0.9113], ["H", 0.0118, 0.2998, 0.9244], ["H", 0.7956, 0.381, 0.8752]]}, "structure_after_r2scan": {"lattice_angstrom": [[10.97, 0.0, 0.0], [-5.485, 9.5, 0.0], [0.0, 0.0, 26.599]], "sites_fractional": [["W", 0.2363, 0.7597, 0.0606], ["S", 0.903, 0.4261, 0.0022], ["S", 0.9026, 0.4272, 0.1205], ["W", 0.4039, 0.0938, 0.061], ["S", 0.0691, 0.7612, 0.0021], ["S", 0.0699, 0.7578, 0.1198], ["W", 0.2374, 0.2604, 0.0623], ["S", 0.9034, 0.9287, 0.0033], ["S", 0.8995, 0.9262, 0.1208], ["W", 0.4022, 0.5934, 0.0606], ["S", 0.0719, 0.2601, 0.0043], ["S", 0.0714, 0.2623, 0.1216], ["W", 0.57, 0.9269, 0.0608], ["S", 0.2351, 0.5924, 0.0018], ["S", 0.237, 0.5942, 0.1203], ["W", 0.5702, 0.4278, 0.0606], ["S", 0.2349, 0.0926, 0.0029], ["S", 0.2377, 0.0929, 0.1207], ["W", 0.7345, 0.7596, 0.0613], ["S", 0.4018, 0.4256, 0.0021], ["S", 0.4048, 0.4287, 0.1204], ["W", 0.9035, 0.0952, 0.0628], ["S", 0.5695, 0.7603, 0.0015], ["S", 0.5668, 0.759, 0.1195], ["W", 0.7362, 0.2602, 0.0613], ["S", 0.4035, 0.9271, 0.0016], ["S", 0.4025, 0.9259, 0.1195], ["W", 0.9024, 0.5933, 0.0609], ["S", 0.5704, 0.2606, 0.0017], ["S", 0.5699, 0.2622, 0.1194], ["W", 0.0692, 0.9263, 0.0622], ["S", 0.7366, 0.5948, 0.0017], ["S", 0.7361, 0.5934, 0.1202], ["W", 0.0701, 0.4273, 0.0618], ["S", 0.7393, 0.0944, 0.0031], ["S", 0.7347, 0.0935, 0.121], ["N", 0.8492, 0.0939, 0.8141], ["Si", 0.97, 0.9159, 0.4642], ["Si", 0.6557, 0.2406, 0.4147], ["Si", 0.5758, 0.1619, 0.7476], ["Si", 0.6738, 0.6473, 0.34], ["Si", 0.8589, 0.9419, 0.7906], ["N", 0.9507, 0.2057, 0.8969], ["Si", 0.2943, 0.7752, 0.2719], ["N", 0.0376, 0.6162, 0.6536], ["N", 0.9885, 0.0622, 0.6326], ["Si", 0.3522, 0.5342, 0.6763], ["Si", 0.4266, 0.6966, 0.3626], ["N", 0.0672, 0.056, 0.5063], ["Si", 0.188, 0.4968, 0.5208], ["N", 0.4162, 0.345, 0.78], ["Si", 0.9365, 0.3604, 0.5367], ["Si", 0.0829, 0.9077, 0.7387], ["N", 0.812, 0.0716, 0.3223], ["N", 0.9729, 0.9864, 0.7399], ["N", 0.2107, 0.1899, 0.7062], ["N", 0.7541, 0.9401, 0.4017], ["N", 0.8303, 0.2547, 0.4127], ["N", 0.2405, 0.3697, 0.5251], ["Si", 0.1763, 0.9969, 0.844], ["Si", 0.2063, 0.2043, 0.3083], ["Si", 0.717, 0.3429, 0.6109], ["Si", 0.875, 0.0735, 0.5872], ["N", 0.6677, 0.6535, 0.4057], ["N", 0.0819, 0.47, 0.5728], ["N", 0.8764, 0.8441, 0.8384], ["N", 0.0363, 0.4396, 0.4822], ["Si", 0.8981, 0.7091, 0.815], ["N", 0.2121, 0.0228, 0.7819], ["N", 0.4569, 0.7998, 0.4142], ["N", 0.6186, 0.7934, 0.4916], ["N", 0.7892, 0.3666, 0.5509], ["N", 0.1279, 0.1175, 0.8656], ["N", 0.6594, 0.3325, 0.764], ["N", 0.6955, 0.1187, 0.7245], ["N", 0.4205, 0.7695, 0.2392], ["N", 0.2778, 0.16, 0.2479], ["Si", 0.1469, 0.9737, 0.2542], ["Si", 0.1367, 0.6603, 0.3487], ["Si", 0.013, 0.3722, 0.4217], ["N", 0.5399, 0.0355, 0.796], ["N", 0.1742, 0.8994, 0.6864], ["N", 0.979, 0.2356, 0.7046], ["Si", 0.072, 0.374, 0.7471], ["Si", 0.5728, 0.6933, 0.7507], ["Si", 0.9194, 0.884, 0.6146], ["Si", 0.82, 0.1989, 0.679], ["N", 0.5347, 0.5856, 0.5593], ["Si", 0.7308, 0.8077, 0.4434], ["N", 0.1071, 0.0192, 0.3108], ["Si", 0.4643, 0.785, 0.4756], ["Si", 0.6246, 0.7693, 0.5551], ["N", 0.5018, 0.6983, 0.692], ["Si", 0.8271, 0.6509, 0.7082], ["N", 0.9384, 0.1967, 0.537], ["N", 0.0194, 0.8382, 0.8549], ["Si", 0.0301, 0.1144, 0.6946], ["Si", 0.7626, 0.9041, 0.3391], ["N", 0.4502, 0.9177, 0.5054], ["N", 0.4756, 0.1829, 0.3148], ["N", 0.9972, 0.8708, 0.2214], ["N", 0.775, 0.536, 0.8181], ["N", 0.2203, 0.7739, 0.5886], ["Si", 0.5635, 0.7724, 0.2557], ["N", 0.2963, 0.6181, 0.6379], ["Si", 0.1489, 0.6053, 0.6127], ["N", 0.4321, 0.4248, 0.4514], ["Si", 0.4239, 0.0454, 0.4811], ["Si", 0.091, 0.2218, 0.4983], ["N", 0.3203, 0.0559, 0.5277], ["N", 0.9381, 0.0866, 0.2291], ["N", 0.1393, 0.3372, 0.8032], ["N", 0.8992, 0.7663, 0.659], ["Si", 0.0647, 0.4322, 0.3045], ["N", 0.6874, 0.8665, 0.7693], ["N", 0.2725, 0.9213, 0.2574], ["N", 0.6297, 0.0685, 0.8935], ["N", 0.3339, 0.5291, 0.3733], ["Si", 0.2974, 0.3824, 0.4047], ["N", 0.1418, 0.6152, 0.2863], ["N", 0.0826, 0.7737, 0.3692], ["N", 0.9632, 0.7406, 0.7558], ["N", 0.245, 0.46, 0.726], ["N", 0.5705, 0.1643, 0.5944], ["Si", 0.3451, 0.0133, 0.6724], ["Si", 0.4407, 0.7776, 0.6511], ["N", 0.3299, 0.9726, 0.4245], ["Si", 0.6101, 0.4576, 0.7772], ["N", 0.3279, 0.6603, 0.5134], ["N", 0.328, 0.1279, 0.6265], ["Si", 0.4299, 0.9286, 0.3869], ["Si", 0.8206, 0.4119, 0.7954], ["N", 0.0621, 0.4877, 0.3693], ["Si", 0.5153, 0.3402, 0.3384], ["N", 0.818, 0.3228, 0.8479], ["Si", 0.3078, 0.2499, 0.655], ["Si", 0.7931, 0.1624, 0.8686], ["N", 0.5403, 0.1211, 0.2217], ["N", 0.5845, 0.757, 0.3226], ["N", 0.5977, 0.498, 0.3097], ["Si", 0.9305, 0.1826, 0.2763], ["N", 0.9142, 0.329, 0.2721], ["N", 0.3369, 0.7936, 0.3393], ["Si", 0.9076, 0.4987, 0.6936], ["N", 0.334, 0.2938, 0.3542], ["Si", 0.8688, 0.9192, 0.2182], ["N", 0.488, 0.3379, 0.5505], ["Si", 0.1487, 0.8823, 0.4233], ["Si", 0.5841, 0.0233, 0.6135], ["N", 0.7919, 0.8851, 0.5769], ["N", 0.0743, 0.8358, 0.482], ["Si", 0.0428, 0.2049, 0.8446], ["Si", 0.1386, 0.9534, 0.5313], ["N", 0.5792, 0.2052, 0.4752], ["N", 0.0507, 0.964, 0.407], ["N", 0.8216, 0.3448, 0.659], ["N", 0.5915, 0.077, 0.3845], ["N", 0.4593, 0.601, 0.7962], ["Si", 0.4122, 0.1003, 0.2614], ["Si", 0.0721, 0.7849, 0.6365], ["N", 0.7585, 0.0898, 0.6267], ["Si", 0.4192, 0.4344, 0.5154], ["N", 0.0546, 0.8769, 0.586], ["Si", 0.6601, 0.3609, 0.5112], ["Si", 0.4234, 0.1671, 0.5733], ["Si", 0.0088, 0.8822, 0.3507], ["Si", 0.3248, 0.4444, 0.7819], ["N", 0.3337, 0.0125, 0.8726], ["Si", 0.3207, 0.1806, 0.7524], ["N", 0.9576, 0.4449, 0.7519], ["Si", 0.4974, 0.0363, 0.8571], ["N", 0.8383, 0.8024, 0.3285], ["N", 0.6137, 0.3629, 0.3925], ["N", 0.665, 0.6025, 0.7369], ["N", 0.6709, 0.4596, 0.6287], ["N", 0.5214, 0.8423, 0.589], ["Si", 0.7579, 0.0937, 0.3828], ["Si", 0.6835, 0.0181, 0.775], ["Si", 0.6121, 0.4891, 0.4332], ["N", 0.1089, 0.2891, 0.3007], ["N", 0.4513, 0.9408, 0.6594], ["N", 0.3969, 0.4203, 0.6435], ["N", 0.12, 0.2912, 0.4315], ["Si", 0.3537, 0.8006, 0.552], ["N", 0.4294, 0.1385, 0.718], ["N", 0.7104, 0.5094, 0.4829], ["N", 0.7016, 0.8019, 0.2243], ["Si", 0.5446, 0.4704, 0.601], ["H", 0.6409, 0.1976, 0.2284], ["H", 0.5328, 0.0367, 0.2035], ["H", 0.2928, 0.2171, 0.216], ["H", 0.9802, 0.7771, 0.208], ["H", 0.0823, 0.0824, 0.9002], ["H", 0.3299, 0.0177, 0.9109], ["H", 0.9939, 0.2865, 0.9215], ["H", 0.78, 0.3607, 0.875]]}, "definitions": "The barrier for holes is the channel's valence edge less the insulator's, and that for electrons is the insulator's conduction edge less the channel's. By our own rule, the glass's valence edge passes over one filled level for every 20 anions, which in oxides usually puts it 0.2 to 0.7 eV under the highest, and with nitrogen can put it further. Its conduction edge passes over up to as many empty levels that are spread over fewer than ten atoms.", "run_times": ["r²SCAN and HSE06 on the channel in our DFT code, 2 runs (3 to 12 atoms): 22 to 28 s each on 16 vCPUs (AMD EPYC, Intel Xeon).", "melt, quench and vibrations of the glass with PET-MAD, 6 runs (133 atoms): 1,193 to 2,616 s each on 4 vCPUs (AMD EPYC, Intel Xeon).", "r²SCAN relaxation of the glass in our DFT code, 4 runs (133 atoms): 79 to 290 s each on 16 vCPUs (AMD EPYC, Intel Xeon).", "levels of the glass in our DFT code, once with HSE06 and twice with dielectric-dependent PBE0, 4 runs (133 atoms): 159 to 554 s each on 16 vCPUs (AMD EPYC).", "r²SCAN relaxation of the glass in our DFT code, with no result, 2 runs: 426 to 489 s each on 16 vCPUs (AMD EPYC, Intel Xeon).", "melt and quench of the film with PET-MAD, 16 runs (160 atoms): 2,621 to 3,256 s each on 4 vCPUs (AMD EPYC).", "relaxation of the sheet on the film with PET-MAD and D3, 16 runs (196 atoms): 550 to 832 s each on 4 vCPUs (AMD EPYC).", "r²SCAN+rVV10 relaxation of the stack in our DFT code, 16 runs (196 atoms): 64 to 168 s each on 16 vCPUs (AMD EPYC, Intel Xeon)."]}